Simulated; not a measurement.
{"material": "amorphous P₀.₅Ti₀.₅O₁.₉₃N₀.₂₁ on GaN", "family": "amorphous insulators on GaN and silicon carbide", "design": {"channel": "GaN", "host": "Ti", "guest": "P", "share": 0.5, "nitrogen": 0.1}, "what": "one cell of amorphous P₀.₅Ti₀.₅O₁.₉₃N₀.₂₁", "formula": "Ti17N7O66P17", "method": "Quenched from the melt with the learned potential PET-MAD, which also gave the vibrations, and relaxed with its cell in r²SCAN (our DFT code). The gap with vibrations is from one snapshot, so its difference from the gap at rest is noisy. A gap is at Γ. It passes over one filled level for every 20 anions, and up to as many empty ones that are spread over fewer than ten atoms. The optical permittivity is from r²SCAN in VASP.", "check_against_measurements": {"summary": "Barriers for holes were compared with 18 photoemission values from three groups, mostly of simple oxides on GaN. A change of insulator within one group's values was 0.63 eV off, against 1.03 eV for predicting no change, but among the metal oxides alone it was hardly better than predicting no change. Barriers for electrons failed the same check (1.6 eV off, no better than no change), and oxynitrides, the interface's own dipole and the other properties are unchecked.", "properties": {"barrier for holes": {"bar": "missed, with an error in a change of 0.63 eV, where 0.5 was allowed and predicting no change gives 1.03", "least_change_taken_as_resolved": "0.65 eV"}}, "failed": {"barrier for electrons": "an error in a change of 1.63 eV, against a bar of 0.50 and 1.60 for predicting no change"}}, "known_limit": "Against 12 measured cases on GaN and SiC, ten of this method's conduction edges were within about 0.8 eV, as often high as low. MgO's was about 3 eV too low, and that of an oxide of Al and Ti 1.5 eV too high. So a change in the barrier for electrons between insulators was no better than predicting none.", "caveats": ["By our own rule, a cell is partly crystallised if its cations' strongest Bragg peak is over half a perfect crystal's. Glassy ones have 0.15 to 0.4 of it, and some lie between.", "The hybrid's gaps of these glasses can miss those of real films by about 2 eV either way. Silica's is 9.9 eV against a measured 8.9 (Afanas'ev and Stesmans, 2000), and MgO's barriers on GaN are 2.3 eV for holes and 0.1 for electrons, against a measured 1.2 and 2.8 (Supardan and colleagues, 2019)."], "quench_ps": 13.8, "partly_crystallised": false, "density_g_cm3": 2.41, "optical_permittivity_zz": 2.87, "gap_ev": {"r2scan": 3.073, "hse06": 4.239, "dielectric_dependent_pbe0": 5.973, "dielectric_dependent_pbe0_with_vibrations": 5.879}, "cations": {"P": {"anions_around": 4.0, "median_bond_angstrom": 1.544}, "Ti": {"anions_around": 5.118, "median_bond_angstrom": 1.915}}, "largest_force_left_ev_angstrom": 0.05, "structure_from_learned_potential": {"lattice_angstrom": [[11.947, 0.0, 0.0], [0.0, 11.947, 0.0], [0.0, 0.0, 11.947]], "sites_fractional": [["O", 0.5989, 0.8531, 0.0513], ["O", 0.5539, 0.5998, 0.6338], ["O", 0.9918, 0.6786, 0.5853], ["O", 0.4205, 0.8334, 0.8673], ["O", 0.6226, 0.4276, 0.4354], ["O", 0.5927, 0.7862, 0.2449], ["O", 0.908, 0.5048, 0.4037], ["O", 0.3364, 0.5787, 0.0423], ["Ti", 0.3264, 0.758, 0.2872], ["O", 0.1051, 0.0278, 0.9786], ["Ti", 0.2451, 0.1309, 0.9892], ["O", 0.6715, 0.0451, 0.1348], ["N", 0.03, 0.0757, 0.431], ["Ti", 0.4611, 0.5426, 0.1607], ["Ti", 0.1097, 0.8985, 0.8495], ["O", 0.0963, 0.2266, 0.0699], ["P", 0.1359, 0.3086, 0.1594], ["O", 0.2264, 0.3868, 0.5592], ["O", 0.7596, 0.636, 0.4971], ["O", 0.3844, 0.4569, 0.6761], ["P", 0.8849, 0.5305, 0.2819], ["P", 0.5882, 0.3741, 0.3235], ["Ti", 0.9896, 0.094, 0.0535], ["O", 0.8581, 0.4118, 0.2288], ["O", 0.5134, 0.2548, 0.8897], ["N", 0.0942, 0.3366, 0.7243], ["P", 0.5389, 0.7677, 0.1295], ["O", 0.3364, 0.7803, 0.4436], ["O", 0.8286, 0.0085, 0.758], ["N", 0.372, 0.7982, 0.6591], ["P", 0.9705, 0.1862, 0.4699], ["O", 0.0897, 0.7818, 0.7397], ["O", 0.9066, 0.9812, 0.1024], ["O", 0.9698, 0.8556, 0.9036], ["Ti", 0.9496, 0.0196, 0.6581], ["O", 0.2397, 0.4022, 0.8775], ["P", 0.7833, 0.055, 0.868], ["N", 0.7484, 0.9491, 0.9499], ["O", 0.6752, 0.3148, 0.0179], ["P", 0.0992, 0.3663, 0.5973], ["O", 0.8644, 0.2206, 0.1628], ["O", 0.3608, 0.095, 0.9051], ["O", 0.2109, 0.7862, 0.9401], ["Ti", 0.6651, 0.535, 0.5513], ["Ti", 0.0315, 0.7578, 0.2476], ["P", 0.9099, 0.2922, 0.2605], ["P", 0.6456, 0.9738, 0.0312], ["O", 0.5633, 0.65, 0.086], ["O", 0.4098, 0.6283, 0.2704], ["O", 0.0268, 0.4652, 0.5718], ["Ti", 0.3022, 0.4295, 0.0213], ["O", 0.4188, 0.2879, 0.5487], ["P", 0.289, 0.7571, 0.5603], ["Ti", 0.6928, 0.213, 0.1473], ["O", 0.5183, 0.2412, 0.1071], ["O", 0.042, 0.0899, 0.215], ["O", 0.0689, 0.9015, 0.3099], ["O", 0.2584, 0.9373, 0.7786], ["N", 0.8949, 0.2524, 0.3819], ["O", 0.0129, 0.7863, 0.1096], ["O", 0.2884, 0.6302, 0.5815], ["O", 0.3702, 0.6298, 0.8298], ["Ti", 0.3387, 0.7237, 0.9525], ["P", 0.3425, 0.3504, 0.6194], ["O", 0.0599, 0.0119, 0.7575], ["O", 0.3552, 0.9143, 0.2706], ["O", 0.1641, 0.8011, 0.5495], ["O", 0.1715, 0.2041, 0.8686], ["O", 0.5779, 0.4695, 0.2356], ["O", 0.7874, 0.7604, 0.1062], ["P", 0.0457, 0.7909, 0.6197], ["Ti", 0.5045, 0.0983, 0.8502], ["O", 0.3006, 0.2742, 0.7224], ["O", 0.412, 0.7863, 0.1142], ["O", 0.4611, 0.9892, 0.7395], ["O", 0.3148, 0.2619, 0.047], ["N", 0.9664, 0.8887, 0.5875], ["O", 0.2258, 0.2669, 0.2402], ["O", 0.0362, 0.328, 0.2418], ["Ti", 0.4093, 0.6117, 0.6885], ["O", 0.4864, 0.4257, 0.0011], ["O", 0.1626, 0.4203, 0.1031], ["P", 0.5472, 0.3132, 0.9983], ["O", 0.189, 0.7205, 0.2621], ["Ti", 0.8907, 0.8523, 0.0287], ["O", 0.8819, 0.7822, 0.3099], ["O", 0.0706, 0.2694, 0.5116], ["O", 0.3672, 0.4192, 0.1747], ["O", 0.472, 0.3173, 0.3292], ["O", 0.8738, 0.1234, 0.9329], ["Ti", 0.7564, 0.7407, 0.2477], ["P", 0.0785, 0.0282, 0.3195], ["Ti", 0.8948, 0.5608, 0.5489], ["P", 0.3753, 0.8915, 0.7601], ["O", 0.2702, 0.0409, 0.1236], ["P", 0.3098, 0.0288, 0.244], ["O", 0.7889, 0.481, 0.6254], ["O", 0.7715, 0.5874, 0.2636], ["O", 0.9073, 0.1575, 0.5776], ["O", 0.6746, 0.1174, 0.8384], ["O", 0.5409, 0.0265, 0.9785], ["O", 0.3976, 0.1179, 0.2681], ["P", 0.1959, 0.3068, 0.8003], ["O", 0.9825, 0.5917, 0.231], ["Ti", 0.3844, 0.2661, 0.2086], ["N", 0.6707, 0.2791, 0.2754], ["O", 0.2118, 0.0504, 0.329]]}, "structure_after_r2scan": {"lattice_angstrom": [[11.909, 0.197, -0.385], [0.197, 11.8, -0.394], [-0.385, -0.394, 12.258]], "sites_fractional": [["O", 0.6115, 0.8385, 0.0278], ["O", 0.5563, 0.6033, 0.6532], ["O", 0.9858, 0.6721, 0.5963], ["O", 0.4174, 0.8356, 0.868], ["O", 0.6197, 0.4271, 0.4477], ["O", 0.6066, 0.8137, 0.2227], ["O", 0.9166, 0.5371, 0.4045], ["O", 0.3348, 0.5867, 0.045], ["Ti", 0.3197, 0.7637, 0.3022], ["O", 0.1071, 0.0313, 0.9717], ["Ti", 0.2449, 0.1339, 0.989], ["O", 0.6863, 0.0294, 0.129], ["N", 0.0305, 0.0662, 0.4093], ["Ti", 0.4717, 0.5465, 0.1641], ["Ti", 0.1099, 0.9031, 0.8472], ["O", 0.0865, 0.2346, 0.0666], ["P", 0.1255, 0.3192, 0.1595], ["O", 0.219, 0.3861, 0.577], ["O", 0.7497, 0.6321, 0.5109], ["O", 0.3963, 0.4474, 0.6738], ["P", 0.8805, 0.5442, 0.2849], ["P", 0.5863, 0.373, 0.3338], ["Ti", 0.9912, 0.0926, 0.0476], ["O", 0.8439, 0.4182, 0.2471], ["O", 0.5067, 0.2552, 0.9051], ["N", 0.0907, 0.3399, 0.7294], ["P", 0.5465, 0.7746, 0.1129], ["O", 0.3304, 0.7857, 0.4544], ["O", 0.8184, 0.0037, 0.753], ["N", 0.359, 0.791, 0.6671], ["P", 0.9768, 0.1763, 0.4642], ["O", 0.1, 0.7857, 0.7318], ["O", 0.9233, 0.9711, 0.0895], ["O", 0.9748, 0.8495, 0.8919], ["Ti", 0.9353, 0.0183, 0.6567], ["O", 0.2322, 0.4102, 0.8906], ["P", 0.7785, 0.0461, 0.8646], ["N", 0.7526, 0.9393, 0.938], ["O", 0.6742, 0.3002, 0.0399], ["P", 0.0951, 0.3561, 0.6045], ["O", 0.8571, 0.2218, 0.1727], ["O", 0.3624, 0.0939, 0.9161], ["O", 0.2119, 0.794, 0.9329], ["Ti", 0.6633, 0.5344, 0.566], ["Ti", 0.0373, 0.7527, 0.2318], ["P", 0.9084, 0.2994, 0.2678], ["P", 0.6549, 0.9618, 0.0205], ["O", 0.5679, 0.6468, 0.0906], ["O", 0.4232, 0.6558, 0.2628], ["O", 0.0124, 0.4449, 0.5666], ["Ti", 0.2873, 0.4422, 0.0377], ["O", 0.3983, 0.2577, 0.5601], ["P", 0.2848, 0.7477, 0.5603], ["Ti", 0.6901, 0.2022, 0.162], ["O", 0.5139, 0.2397, 0.1161], ["O", 0.0473, 0.0993, 0.2042], ["O", 0.0905, 0.9039, 0.2739], ["O", 0.2517, 0.945, 0.7832], ["N", 0.9108, 0.2633, 0.3862], ["O", 0.0246, 0.7619, 0.0923], ["O", 0.2996, 0.6188, 0.5665], ["O", 0.3732, 0.6258, 0.8301], ["Ti", 0.3418, 0.7276, 0.9486], ["P", 0.338, 0.3393, 0.6301], ["O", 0.0468, 0.0146, 0.7573], ["O", 0.3528, 0.9116, 0.2632], ["O", 0.1547, 0.7805, 0.5426], ["O", 0.1743, 0.2087, 0.8696], ["O", 0.5788, 0.4701, 0.2525], ["O", 0.8002, 0.7522, 0.0862], ["P", 0.0444, 0.7866, 0.6169], ["Ti", 0.5014, 0.0972, 0.8561], ["O", 0.3021, 0.2807, 0.7376], ["O", 0.4229, 0.8013, 0.0861], ["O", 0.451, 0.9863, 0.7445], ["O", 0.3087, 0.269, 0.0538], ["N", 0.964, 0.8861, 0.5815], ["O", 0.2222, 0.2788, 0.2377], ["O", 0.028, 0.3408, 0.2382], ["Ti", 0.4109, 0.6067, 0.6917], ["O", 0.4926, 0.4294, 0.024], ["O", 0.1504, 0.4313, 0.1113], ["P", 0.5451, 0.3103, 0.0165], ["O", 0.1897, 0.7041, 0.2679], ["Ti", 0.9049, 0.8389, 0.0135], ["O", 0.8961, 0.8024, 0.2906], ["O", 0.0809, 0.2448, 0.5266], ["O", 0.3665, 0.4326, 0.1808], ["O", 0.467, 0.3258, 0.333], ["O", 0.8696, 0.1172, 0.9324], ["Ti", 0.7685, 0.7597, 0.2228], ["P", 0.087, 0.0314, 0.3012], ["Ti", 0.8893, 0.5577, 0.5521], ["P", 0.3672, 0.8917, 0.7656], ["O", 0.2707, 0.0428, 0.1202], ["P", 0.3136, 0.0323, 0.2384], ["O", 0.7918, 0.4775, 0.6289], ["O", 0.769, 0.6099, 0.2644], ["O", 0.9096, 0.1438, 0.5597], ["O", 0.6656, 0.1102, 0.8404], ["O", 0.5472, 0.0222, 0.9763], ["O", 0.4027, 0.1208, 0.2659], ["P", 0.1949, 0.3117, 0.8081], ["O", 0.9745, 0.5896, 0.2256], ["Ti", 0.3784, 0.2721, 0.2092], ["N", 0.6671, 0.2704, 0.2899], ["O", 0.2184, 0.062, 0.3206]]}, "run_times": ["r²SCAN and HSE06 on the channel's crystal in our DFT code (4 atoms): 11 s on 16 vCPUs (Intel Xeon).", "melt, quench and vibrations of the glass with PET-MAD, 6 runs (107 atoms): 1,979 to 2,459 s each on 4 vCPUs (AMD EPYC).", "r²SCAN relaxation of the glass in our DFT code, 6 runs (107 atoms): 301 to 857 s each on 16 vCPUs (Intel Xeon).", "levels of the glass in our DFT code, once with HSE06 and twice with dielectric-dependent PBE0, 6 runs (107 atoms): 351 to 871 s each on 16 vCPUs (Intel Xeon).", "melt and quench of the insulator on the channel with PET-MAD, 10 runs (290 atoms): 789 to 1,749 s each on 16 vCPUs (AMD EPYC, Intel Xeon).", "r²SCAN relaxation of the stack in our DFT code, 10 runs (380 atoms): 482 to 1,601 s each on 16 vCPUs (Intel Xeon)."]}